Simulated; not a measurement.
{"formula": "Ta2Ni3S8", "space_group": "Pbam", "property": "refractive index and optical absorption", "method": {"name": "r²SCAN by independent particles, moved to HSE06's gap, without excitons, local fields, phonons or spin–orbit coupling", "program": "dft", "known_error": "In our tests on 54 crystals with direct gaps over 1.2 eV, it missed the refractive index measured below the gap by 3% on average, while Abbe numbers were about a quarter too high, and absorption near the edge was often only half the measured."}, "notes": ["The onsets share the error of HSE06's gap. In our tests on eight compounds of Cr, Fe, Co or Ni without moments, HSE06's gap was always wider than the measured one, by 0.5 to 2.3 eV, about as much as it lay above plain r²SCAN's."], "structure": {"cell": {"a": 10.36, "b": 14.264, "c": 3.327}, "sites": [["Ni", "2a", 0, 0, 0], ["Ni", "4g", 0.1484, 0.2681, 0], ["Ta", "4h", 0.1888, 0.8742, 0.5], ["S", "4g", 0.015, 0.8455, 0], ["S", "4g", 0.2122, -0.0002, 0], ["S", "4h", 0.0788, 0.3604, 0.5], ["S", "4h", 0.2321, 0.7086, 0.5]], "relaxed_in": "r²SCAN", "starting_structure": "a measured one from the Crystallography Open Database"}, "values": {"refractive_index_at_long_wavelengths": 3.52, "electronic_permittivity": 12.4, "refractive_index_at_589_nm": 3.48, "refractive_index_at_589_nm_by_polarisation": {"along a": 3.4, "along b": 3.12, "along c": 3.87}, "birefringence_at_long_wavelengths": 0.206, "birefringence_at_589_nm": 0.748, "abbe_number": null, "onset_of_direct_absorption_at_1_per_μm_eV": 1.25, "onset_above_band_gap_eV": 0.16, "onset_of_direct_absorption_at_10_per_μm_eV": 1.45, "direct_absorption_at_589_nm_per_μm": 35, "efficiency_of_an_ideal_solar_cell_0.5_μm_thick_by_direct_absorption_percent": 27.1}, "ground_state": {"method": "r²SCAN", "program": "dft", "energy_above_hull_meV_per_atom": 0, "magnetic_order": "none"}, "notes_on_the_results": {"notes": ["Every transition is moved up by 0.43 eV, which makes the least direct gap 1.25 eV, as in HSE06. The band gap in HSE06 is 1.09 eV, and without phonons nothing is absorbed between the two.", "The transition across r²SCAN's least direct gap, at Γ, is weak: its Kane energy 2|p|²/m is 0.85 eV, as a mean over polarisations (2.6 along a, 0.00 along b and 0.00 along c). That is summed over the 2 transitions within about 0.03 eV of the lowest. The first transition at that point whose mean Kane energy is 1 eV or more lies 1.99 eV higher.", "Some polarisation reaches 1 per μm at 1.25 eV, and at 1.38 eV all of them do, a spread of 0.13 eV. By axis, it is first reached at 1.25 eV along a, 1.29 eV along b and 1.38 eV along c.", "Up to 8 eV, the mean ε₂, smoothed, has peaks of 11 at 1.6 eV and 7.3 at 5.4 eV.", "Light of 589 nm lies above the direct gap, so the index there is the real part of a complex one, which we haven't tested and which can change fast with the wavelength. The mean index doesn't rise from 656 nm to 486, where it is 3.79 and 3.33, so it has no Abbe number.", "Sunlight (AM1.5G) offers 44.4 mA/cm² above the band gap of 1.09 eV, of which a film 500 nm thick on a mirror, with no reflection at its front, absorbs 37.1 by direct transitions. With only the radiative loss of a perfect absorber with that gap, a film's efficiency would be 27.1%.", "The remaining notes are on the crystal's structure and ground state.", "At its size, the gap in r²SCAN is typically 20 to 40% too narrow, by our tests, and can be under half the real one."]}, "run_times": {"this_property": ["HSE06 single point with band energies (26 atoms, 32 k-points, bands at 6 k-points): 50 s on 32 vCPUs (AMD EPYC).", "HSE06 single point (26 atoms, 32 k-points): 2.7 min on 32 vCPUs (AMD EPYC).", "r²SCAN single point with independent-particle optics, 2 runs (26 atoms, 72 k-points): 27 s (1 k-point for the optics, 86 empty bands) and 6.9 min (146 empty bands) on 16 vCPUs (AMD EPYC).", "Together these used 3.8 vCPU-hours."]}}